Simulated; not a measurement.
{"material": "amorphous Si₂₄S₅₃Se₁₃Te₁₀", "family": "infrared chalcogenide glasses", "design": {"base": "S", "second": "Si", "second_percent": 24, "third": "Se", "third_percent": 13, "fourth": "Te", "fourth_percent": 10}, "nominal_atomic_percent": {"S": 53.0, "Se": 13.0, "Si": 24.0, "Te": 10.0}, "method": "One cell of this glass, which learned potentials quenched from the melt and DFT then relaxed. One cell's values scatter about the glass's. The melts were cooled under a load, which was chosen to bring six trial glasses near their measured densities. So fast a quench leaves more disorder than a real glass has, and the composition may really crystallise or unmix. VASP then calculated the cells in r²SCAN+rVV10 at one k-point, without spin. A cell counts as relaxed if no force is over 0.15 eV/Å. A learned potential proposes how the ions follow a strain or a field, and directions in which it slides are pinned. That can leave one cell's modulus a fifth too high. The moduli are Voigt's averages, an upper bound. Neighbours are counted within 0.4 Å of the sum of their covalent radii but not across four-membered rings, and their means are over the atoms. The mean bond length averages each kind of bond's median. The formation energy is from the elements' crystals and molecules, whose runs had their own cutoff and k-meshes, with no correction. The electrons' responses are plain r²SCAN's. The spectrum is of independent electrons on a finer mesh, with the empty bands raised by HSE06's shift. Tauc's line is fitted where α is 100,000 to 400,000 per cm. The index is at 1550 nm, from that spectrum alone. The index leaves out the defects' absorption, below the Tauc gap or under 0.25 eV in r²SCAN. A nearly gapless cell's index can be a fifth from the others'.", "check_against_measurements": {"summary": "Against measurements on chalcogenide films and glasses, this method's mean error, and its root-mean-square error in a change, were: density 3% low and 4% (32 cases, and 1 with no value); Young's modulus 14% low and 20% (32 cases); index 7% high and 11% (18 cases); dielectric constant κ 4% high and 24% (8 cases, and 2 with no value); Tauc gap 22% low and 29% (27 cases). Over amorphous materials of all sorts, they were 1% high and 2% for 50 bond lengths, and 1% high and 13% for 53 coordination numbers. Between like materials the Tauc gap did no better than predicting no change. There were too few cases to judge dielectric constant κ. No formation energy or thermal conductivity was compared.", "properties": {"density": {"bar": "met", "least_change_taken_as_resolved": "10%"}, "Young's modulus": {"bar": "missed, with an error in a change of 20%, against a bar of 13% and 44% for predicting no change", "least_change_taken_as_resolved": "22%"}, "refractive index": {"bar": "missed, with an error in a change of 11%, against a bar of 3.5% and 22% for predicting no change", "least_change_taken_as_resolved": "13%"}, "mean bond length": {"bar": "missed, with an error in a change of 2.7% among films, against a bar of 2% and 22% for predicting no change", "least_change_taken_as_resolved": "4%"}, "mean coordination number": {"bar": "missed, with an error in a change of 13% (15% among films), against a bar of 10% and 69% for predicting no change", "least_change_taken_as_resolved": "17%"}}, "failed": {"Tauc gap, between like materials": "an error in a change of 29%, against a bar of 9% and 24% for predicting no change"}}, "atoms_in_the_cell": {"S": 53, "Se": 13, "Si": 24, "Te": 10}, "density_g_per_cm3": 2.634, "mean_coordination": 2.5, "mean_bond_length_angstrom": 2.214, "formation_energy_ev_per_atom": -0.407, "static_dielectric_constant": 5.667, "refractive_index": 2.088, "tauc_gap_ev": 2.143, "electronic_dielectric_constant": 4.352, "hse06_gap_between_levels_at_gamma_ev": 1.686, "failures": ["It gave no elastic constants. They came out unstable, which this method's noise can cause."], "structure_from_the_learned_potential": {"cubic_cell_side_angstrom": 14.254, "positions_angstrom": {"S": [[11.885, 0.846, 11.843], [13.444, 5.81, 9.608], [4.552, 3.562, 7.924], [5.277, 2.373, 13.919], [3.076, 0.285, 6.916], [5.828, 7.543, 1.165], [5.923, 6.783, 8.752], [0.688, 1.748, 9.014], [7.357, 13.85, 11.461], [13.329, 13.397, 0.226], [3.453, 6.968, 12.997], [5.055, 10.935, 2.395], [6.297, 10.64, 9.78], [6.127, 2.091, 5.211], [2.005, 0.74, 10.272], [3.151, 3.241, 4.667], [12.171, 13.566, 3.711], [1.043, 13.524, 11.291], [0.044, 12.827, 7.558], [3.458, 13.452, 0.152], [11.35, 10.98, 1.967], [2.04, 3.783, 12.692], [14.035, 7.606, 6.781], [9.018, 10.229, 11.471], [5.39, 4.573, 11.317], [8.927, 6.617, 13.764], [5.289, 14.029, 11.643], [2.113, 4.323, 0.47], [1.928, 2.473, 1.368], [10.525, 13.553, 7.207], [3.094, 0.234, 3.397], [11.635, 6.352, 4.714], [11.951, 5.69, 1.307], [5.478, 8.916, 5.918], [12.98, 2.588, 0.293], [11.928, 10.65, 5.659], [0.355, 1.32, 5.479], [11.568, 4.538, 12.237], [5.261, 10.522, 13.435], [8.002, 1.195, 10.39], [0.425, 5.529, 3.89], [10.138, 6.462, 9.625], [13.293, 4.111, 6.741], [2.658, 5.544, 9.851], [9.124, 11.854, 4.624], [6.675, 13.466, 0.606], [9.558, 3.494, 1.139], [13.659, 8.912, 3.529], [3.103, 6.805, 6.645], [11.233, 3.022, 9.368], [8.817, 6.581, 2.764], [9.393, 10.162, 7.864], [10.677, 6.415, 7.586]], "Se": [[7.025, 13.349, 7.576], [2.037, 10.31, 5.855], [10.969, 10.99, 12.125], [6.292, 5.564, 5.293], [8.633, 2.671, 11.975], [1.202, 11.53, 2.443], [0.216, 7.974, 0.523], [12.051, 2.802, 3.7], [8.073, 3.59, 7.99], [12.576, 9.321, 11.547], [8.285, 9.875, 1.104], [10.152, 0.126, 0.805], [2.928, 8.103, 3.268]], "Si": [[11.559, 4.993, 10.17], [5.239, 6.949, 6.735], [3.526, 2.253, 2.783], [5.031, 12.096, 0.618], [12.928, 4.623, 4.707], [11.803, 13.045, 1.674], [10.163, 11.556, 6.482], [12.824, 6.03, 7.592], [11.162, 11.693, 3.97], [2.453, 1.276, 5.123], [6.272, 3.719, 6.645], [11.646, 3.603, 1.583], [6.026, 9.648, 0.971], [13.61, 7.189, 4.727], [7.964, 7.652, 1.131], [12.028, 0.764, 13.962], [9.816, 5.616, 1.156], [4.706, 5.139, 9.37], [5.218, 0.28, 13.735], [10.845, 2.679, 11.431], [3.426, 8.544, 5.455], [1.399, 9.71, 3.746], [3.4, 5.192, 11.833], [0.974, 0.471, 7.329]], "Te": [[14.01, 9.947, 9.553], [4.954, 12.155, 8.387], [1.16, 7.661, 12.464], [1.878, 11.258, 10.683], [8.397, 1.187, 5.066], [1.412, 10.24, 0.187], [8.434, 11.76, 9.504], [9.628, 3.457, 5.97], [12.317, 13.345, 8.84], [5.853, 2.728, 2.028]]}}, "structure_relaxed_by_dft": {"cubic_cell_side_angstrom": 14.338, "positions_angstrom": {"S": [[11.951, 0.897, 11.906], [13.527, 5.823, 9.582], [4.616, 3.466, 8.004], [5.345, 2.426, 14.109], [3.045, 0.317, 6.975], [5.802, 7.637, 1.181], [5.832, 6.75, 8.813], [0.663, 1.765, 9.107], [7.407, 14.006, 11.552], [13.405, 13.554, 0.229], [3.462, 6.952, 12.995], [5.124, 11.049, 2.401], [6.528, 10.697, 9.873], [6.203, 2.046, 5.276], [1.958, 0.715, 10.338], [3.117, 3.24, 4.72], [12.265, 13.715, 3.713], [0.937, 13.593, 11.36], [0.077, 12.918, 7.657], [3.532, 13.596, 0.197], [11.405, 11.134, 1.988], [2.03, 3.75, 12.793], [14.084, 7.676, 6.771], [9.189, 10.324, 11.58], [5.394, 4.55, 11.393], [8.871, 6.596, 13.855], [5.36, 14.203, 11.757], [2.023, 4.31, 0.471], [1.925, 2.478, 1.405], [10.666, 13.665, 7.307], [2.99, 0.24, 3.453], [11.696, 6.41, 4.709], [11.936, 5.759, 1.278], [5.443, 8.874, 5.985], [13.007, 2.683, 0.233], [12.11, 10.814, 5.677], [0.294, 1.341, 5.573], [11.644, 4.594, 12.233], [5.292, 10.635, 13.531], [8.059, 1.237, 10.442], [0.395, 5.609, 3.872], [10.209, 6.462, 9.596], [13.362, 4.161, 6.725], [2.634, 5.384, 9.9], [9.262, 11.972, 4.726], [6.755, 13.57, 0.586], [9.595, 3.507, 1.193], [13.739, 8.997, 3.523], [3.043, 6.767, 6.645], [11.304, 3.034, 9.379], [8.802, 6.611, 2.77], [9.68, 10.267, 7.979], [10.747, 6.449, 7.568]], "Se": [[7.164, 13.376, 7.634], [1.999, 10.314, 5.945], [11.196, 10.94, 12.103], [6.272, 5.525, 5.368], [8.701, 2.769, 11.96], [1.187, 11.598, 2.465], [0.197, 7.992, 0.474], [12.154, 2.86, 3.671], [8.167, 3.616, 8.012], [12.667, 9.188, 11.395], [8.323, 9.887, 1.079], [10.234, 0.194, 0.817], [2.933, 8.198, 3.297]], "Si": [[11.642, 5.008, 10.154], [5.172, 6.909, 6.788], [3.496, 2.244, 2.854], [5.098, 12.217, 0.627], [12.999, 4.688, 4.692], [11.889, 13.19, 1.688], [10.353, 11.668, 6.554], [12.897, 6.076, 7.568], [11.274, 11.841, 4.004], [2.389, 1.289, 5.189], [6.326, 3.68, 6.713], [11.687, 3.669, 1.567], [6.051, 9.739, 0.972], [13.666, 7.267, 4.712], [7.941, 7.668, 1.133], [12.095, 0.828, 14.033], [9.797, 5.636, 1.164], [4.697, 5.051, 9.434], [5.29, 0.341, 13.864], [10.922, 2.726, 11.45], [3.387, 8.546, 5.515], [1.396, 9.789, 3.793], [3.382, 5.144, 11.887], [0.957, 0.501, 7.41]], "Te": [[14.2, 9.997, 9.527], [5.092, 12.171, 8.496], [1.179, 7.713, 12.508], [1.825, 11.378, 10.825], [8.484, 1.156, 5.183], [1.488, 10.232, 0.277], [8.573, 11.86, 9.536], [9.663, 3.496, 5.947], [12.438, 13.391, 8.94], [5.861, 2.654, 2.165]]}}, "run_times": ["melt and quench on a learned NEP in LAMMPS, and an anneal on PET-MAD-S 1.6, 6 runs (100 atoms): 736 to 1,701 s each on 4 vCPUs (AMD EPYC, Intel Xeon).", "r²SCAN+rVV10 relaxation in VASP, 6 runs (100 atoms): 482 to 2,722 s each on 16 vCPUs (AMD EPYC, Intel Xeon).", "r²SCAN response to a field in VASP, 3 runs (100 atoms): 1,553 to 2,717 s each on 16 vCPUs (AMD EPYC).", "r²SCAN+rVV10 force constants in VASP, 3 runs (100 atoms): 514 to 1,207 s each on 16 vCPUs (AMD EPYC, Intel Xeon).", "r²SCAN+rVV10 elastic constants in VASP, 5 runs (100 atoms): 809 to 6,068 s each on 16 vCPUs (AMD EPYC, Intel Xeon).", "HSE06 levels in VASP, 4 runs (100 atoms): 176 to 1,675 s each on 16 vCPUs (AMD EPYC).", "r²SCAN optical spectrum in VASP, 4 runs (100 atoms): 550 to 1,157 s each on 16 vCPUs (AMD EPYC, Intel Xeon).", "r²SCAN+rVV10 elastic constants in VASP, with no result: 1,926 s on 16 vCPUs (AMD EPYC).", "r²SCAN response to a field in VASP, with no result: 119 s on 16 vCPUs (Intel Xeon)."]}